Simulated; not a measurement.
{"formula": "Cu3Ag", "space_group": "C2/m", "property": "electric field gradients and quadrupole couplings", "method": {"name": "r²SCAN", "program": "dft", "known_error": "In our tests on 74 crystals, 83 quadrupole couplings of various elements lay typically 10% from the measured ones, and within 25% four times in five, though small ones can be far off."}, "notes": ["The gradients are for atoms at rest. Vzz is the tensor's principal value of largest size. A coupling is the size of eQVzz/h, for the isotope's tabulated quadrupole moment Q (Stone, IAEA, INDC(NDS)-0833, 2021). A site's number counts its element's sites in the structure's order."], "caution": "Some of these results are doubtful; see the notes after them.", "values": {"sites": {"Cu1": {"Vzz_1e21_V_per_m2": 0.58, "asymmetry": 0.68, "Vzz_axis": "along c", "isotope": "63Cu", "quadrupole_coupling_size_MHz": 3.07, "highest_NQR_line_MHz": 1.65}, "Cu2": {"Vzz_1e21_V_per_m2": 0.22, "asymmetry": 0.88, "Vzz_axis": "along b", "isotope": "63Cu", "quadrupole_coupling_size_MHz": 1.2, "highest_NQR_line_MHz": 0.67}, "Cu3": {"Vzz_1e21_V_per_m2": -0.32, "asymmetry": 0.31, "Vzz_axis": "along b", "isotope": "63Cu", "quadrupole_coupling_size_MHz": 1.7, "highest_NQR_line_MHz": 0.861}, "Cu4": {"Vzz_1e21_V_per_m2": -0.24, "asymmetry": 0.82, "Vzz_axis": "at 45° to its shortest bond (to Cu)", "isotope": "63Cu", "quadrupole_coupling_size_MHz": 1.28, "highest_NQR_line_MHz": 0.709}, "Ag": {"Vzz_1e21_V_per_m2": -0.54, "asymmetry": 0.18}}}, "structure": {"cell": {"a": 8.293, "b": 3.735, "c": 7.467, "beta": 116.4}, "sites": [["Cu", "2a", 0, 0, 0], ["Cu", "2c", 0, 0, 0.5], ["Cu", "4i", 0.2457, 0, 0.3848], ["Cu", "4i", 0.4964, 0, 0.7309], ["Ag", "4i", 0.2534, 0, 0.8661]], "relaxed_in": "r²SCAN", "starting_structure": "a calculated one from the Open Quantum Materials Database"}, "ground_state": {"method": "r²SCAN", "program": "dft", "energy_above_hull_meV_per_atom": 92, "magnetic_order": "none"}, "notes_on_the_results": {"notes": ["At Cu1, a coarser mesh of k-points changes the gradient by 6%.", "At Cu2, a coarser mesh of k-points changes the gradient by 11%.", "At Cu3, a coarser mesh of k-points changes the gradient by 12%.", "At Cu4, a coarser mesh of k-points changes the gradient by 13%.", "By Löwdin's projections, Cu1's d orbitals hold 9.83 electrons, and dxy + dx²−y² − (dxz + dyz)/2 − dz² is 0.00, with z along the axis of Vzz; Cu3's d orbitals hold 9.81 electrons, and dxy + dx²−y² − (dxz + dyz)/2 − dz² is 0.00, with z along the axis of Vzz; Cu4's d orbitals hold 9.82 electrons, and dxy + dx²−y² − (dxz + dyz)/2 − dz² is 0.00, with z along the axis of Vzz. These counts move charge from anions to cations, so they compare only between sites with like neighbours, and to about 0.03 electron. A positive imbalance makes Vzz more positive, but uneven p orbitals, which aren't counted, often outweigh it.", "At Ag, a coarser mesh of k-points may change the gradient by up to a quarter, or by 0.04 × 10²¹ V/m² where it is small.", "Where the asymmetry is near 1, Vzz's sign and axis say little.", "The remaining notes are on the crystal's structure and ground state.", "Another structure of this formula, one from OQMD in space group P4/nmm, lies 34 meV per atom below the crystal."]}, "run_times": {"this_property": ["r²SCAN single point with electric field gradients, 2 runs (8 atoms): 24 s (1,944 k-points) and 53 s (3,888 k-points) on 16 vCPUs (AMD EPYC).", "r²SCAN single point (8 atoms, 882 k-points): 17 s on 16 vCPUs (AMD EPYC).", "Together these used 25 vCPU-minutes."]}}